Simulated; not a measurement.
{"property": "adsorption energy", "adsorbate": "AcOH", "adsorbate_name": "acetic acid", "adsorbate_formula": "C2H4O2", "surface": "bare CoSi₂(111), ending in a Si–Co–Si trilayer", "series": ["Adsorption of the carboxylic acids, RCOOH, on bare CoSi₂(111), ending in a Si–Co–Si trilayer, changing the group R", "Adsorption of AcOH on bare silicides and aluminides, changing the compound"], "definition": "The energy of the slab with one adsorbate, less those of the relaxed clean slab and the free adsorbate, so that a negative one means binding. It has no zero-point, thermal or spin–orbit term.", "method": "Plane-wave PAW DFT, with a dipole correction and Gaussian smearing of 0.2 eV, extrapolated to none. r²SCAN+rVV10 relaxed the slabs at a cutoff of 570 eV with a shifted 3×3 mesh. rev-vdW-DF2 and vdW-DF2 each relaxed the lowest structure and its references again, with no search of its own (so a looser form may be lower in it) and with the slab scaled to its own lattice, at 510 eV (570 for vdW-DF2). The free adsorbate is in a box, at Γ with 0.01 eV of smearing. The DFT code's cutoffs are the middle of a smooth edge, and its single points have its search for lower electronic states. The slab's runs have no spin.", "slab": "The slab was cut from the bulk crystal, with 3 Si–Co–Si trilayers. The lowest is held at the bulk's places. Its cell has 54 Si and 27 Co, and one adsorbate on one side, which is 0.91 per nm².", "search": "The learned potential PET-MAD with D3 and another learned potential proposed poses from 240 starts and 48 further moves. DFT took a few steps in 13 trials, and went on to relax 6. The search was for the whole molecule, and didn't look for its reactions, whose products may lie much lower. Starts were put in contact, so a barrier may lie between the gas and a structure here.", "known_errors": "This sort of face wasn't checked against measurements. On others r²SCAN+rVV10 mostly bound small adsorbates too strongly, with mean errors of 23% for atoms, radicals and CO on bare metals, 31% for other molecules there and 41% on bare conducting compounds. Against the RPA on its own structures, on Cu, Ru, Mo and TiN, r²SCAN+rVV10 bound molecules more strongly by 0.42 eV on average (44%, in 38 cases), and atoms and radicals by 0.45 eV (12%, in 17). rev-vdW-DF2 did so by 21% and 13%. In 70 random cases, two searches that were at least as thorough as this one differed by over 0.05 eV in five (by up to 1.2 eV, or about 50%), and in a sixth only one of them found a minimum with the molecule whole. So a lower structure is missed in a few per cent or more. In 25 cases, 1.3 to 2 times the area moved the energy by 0.02 eV on average (1%), and 0.19 at most. On ten metallic faces two more held layers moved CO's and O's energies by 0.06 eV on average (2%), and by 0.13 at most.", "adsorption_energy_eV": {"r²SCAN+rVV10": -1.04, "rev-vdW-DF2": -0.82, "vdW-DF2": -0.34}, "agreement": "The 3 functionals agree on the sign. They span 0.70 eV, or 67% of r²SCAN+rVV10's value.", "lower_product_from_another_start": {"about": "So in r²SCAN+rVV10 the whole adsorbate is at best metastable. The barrier to this wasn't calculated and may be high, and other products may lie lower.", "binding": "It is split into C2H3O (bonded to the surface's Co and Si) and OH (bonded to the surface's Si). Within the adsorbate 1 C–O bond opened.", "energy_from_the_same_zero_eV": {"r²SCAN+rVV10": -1.93, "rev-vdW-DF2": -1.55, "vdW-DF2": -1.02}}, "log10_of_the_desorption_rate_per_s": {"about": "Only an estimate, which takes the binding energy for the barrier. Its prefactor of 1e16 per second is assumed, and could be off by two or three powers of ten. Each 0.1 eV of error in the energy is about another, and r²SCAN+rVV10 mostly binds too strongly, so the true rate is probably higher, and may lie outside the range. A reaction may come first.", "150 °C": {"r²SCAN+rVV10": 4, "range_over_the_functionals": [4, 12]}, "300 °C": {"r²SCAN+rVV10": 7, "range_over_the_functionals": [7, 13]}}, "in_r²SCAN+rVV10": {"geometry": {"about": "A bond here is a distance within 0.4 Å of the sum of two covalent radii, or 0.3 Å with H.", "binding": "1 of its O is bonded to 1 Si of the surface.", "bonds_to_the_surface": {"adsorbate O (which had bonds to 1 C) to surface Si": {"ang": [1.81], "bond_index_ICOBI": [0.5]}}, "height_of_its_lowest_O_over_the_outermost_Si_ang": 1.74, "its_most_changed_bonds_free_and_adsorbed_ang": {"C–O": [[1.356, 1.284], [1.203, 1.263]], "O–H": [[0.968, 1.031]], "C–C": [[1.496, 1.481]]}, "largest_move_in_the_slab_but_for_H_ang": {"Co": 0.12}, "shortest_distance_to_its_periodic_images_ang": 8.79}, "parts_of_the_energy_eV": {"straining_the_slab": 0.06, "straining_the_adsorbate": 0.34, "joining_the_two_in_those_shapes": -1.44}, "rVV10's_term_within_the_whole_eV": -0.26, "bader_charges_e": {"net_on_the_adsorbate's_atoms": -0.17, "at_its_closest_bonds_before_and_after": {"adsorbate O (which had bonds to 1 C)": [-1.23, -1.39], "surface Si": [0.41, 0.92]}}, "dipole_of_the_free_adsorbate_debye": 1.77, "work_function_clean_and_covered_eV": [5.33, 4.02], "other_relaxed_structures": [{"binding": "1 of its O is bonded to 1 Co and 1 Si of the surface; 1 of its C is bonded to 1 Si of the surface.", "closest_bonds": ["adsorbate O (which had bonds to 1 C) to surface Si, 1.73 Å", "adsorbate O (which had bonds to 1 C) to surface Co, 2.01 Å"], "energy_from_the_same_zero_eV": -0.64}], "structure": {"about": "In Å, from the slab's nearest atom, with z along the outward normal.", "cell_ang": [[11.259, 0.0, 0.0], [-5.629, 9.75, 0.0], [0.0, 0.0, 29.0]], "adsorbate": ["C -0.13 0.02 4.13", "C 0.39 0.26 2.77", "O -0.28 -0.15 1.78", "O 1.51 0.89 2.67", "H 0.61 0.27 4.88", "H -0.45 -1.03 4.21", "H -1.02 0.63 4.26", "H 1.77 1.03 1.68"], "nearest_atoms_of_the_slab": ["Si 0.00 0.00 0.00", "Co 1.89 1.09 -0.59", "Si 1.89 3.25 0.07", "Si 3.76 0.02 0.07", "Co -1.87 1.10 -0.71", "Co 0.02 -2.17 -0.70", "Si -1.87 -1.09 -1.37", "Si 0.03 2.19 -1.37", "Si 1.91 -1.08 -1.37", "Si 3.77 2.17 -1.39", "Si -3.75 0.02 0.03", "Si -1.86 -3.25 0.03"]}}, "as_the_other_functionals_relaxed_it": {"rev-vdW-DF2": {"lattice_longer_by_percent": 0.8, "bond_from_its_O_to_Si_ang": 1.84}, "vdW-DF2": {"lattice_longer_by_percent": 3.1, "bond_from_its_O_to_Si_ang": 1.96}}, "orbital_levels_from_the_vacuum_eV": {"about": "An empty level within 1.2 eV of the vacuum is left out.", "r²SCAN+rVV10": {"free_adsorbate": {"highest_filled": -6.82}}}, "runs_below": "They are those on the slab with its adsorbate, and any that ran out of memory. The references' had like inputs, and are left out with their warnings. The first steps were stopped after six on purpose, which the DFT code can call a failure.", "run_times": ["relaxations with a learned potential, and not DFT (89 atoms): 54 s on one shared H100.", "search for poses with the learned potential PET-MAD-S 1.6.0 and D3 (89 atoms): 2,247 s on 16 vCPUs (Intel Xeon).", "r²SCAN+rVV10 first steps from several poses in the DFT code, 4 runs (89 atoms): 683 to 2,083 s each on 8 vCPUs (AMD EPYC, Intel Xeon).", "r²SCAN+rVV10 relaxation, 6 runs (89 atoms): 197 to 3,040 s each on 8 vCPUs (AMD EPYC, Intel Xeon).", "r²SCAN+rVV10 single point, 3 runs (89 atoms): 268 to 1,864 s each on 8 vCPUs (AMD EPYC, Intel Xeon).", "rev-vdW-DF2 relaxation, 2 runs (89 atoms): 285 to 316 s each on 8 vCPUs (AMD EPYC, Intel Xeon).", "rev-vdW-DF2 single point, 2 runs (89 atoms): 78 to 84 s each on 8 vCPUs (AMD EPYC).", "vdW-DF2 relaxation, 2 runs (89 atoms): 284 to 915 s each on 8 vCPUs (AMD EPYC).", "vdW-DF2 single point, 2 runs (89 atoms): 102 to 333 s each on 8 vCPUs (AMD EPYC, Intel Xeon)."]}